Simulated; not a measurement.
{"formula": "CaRuRhB2", "space_group": "I-4m2", "property": "plasma frequency and Fermi velocity", "method": {"name": "r²SCAN", "program": "The DFT code and BoltzTraP2 26.3.1", "known_error": "In our tests on 28 metals, its plasma frequencies missed the measured ones by 13% in the median and were mostly too high, most of all in the magnets Fe and FeSn, at 1.7 and 2.6 times the measured."}, "notes": ["BoltzTraP2 interpolated the bands from 625 irreducible k-points. The sums over the Fermi surface are at 300 K, without spin–orbit coupling. The plasma frequency is Drude's, unscreened. All electrons are taken to have one mean free path λ, which isn't calculated. Correlations that make electrons heavier are left out."], "caution": "The crystal's structure or ground state is in some doubt; see the notes after the results.", "values": {"plasma_frequency_eV": 4.11, "rms_fermi_velocity_1e5_m_per_s": 5.46, "resistivity_times_mean_free_path_1e-16_ohm_m2": 16.3, "lowest_plasma_frequency_eV": 2.79, "highest_plasma_frequency_eV": 4.63, "resistivity_times_mean_free_path_along_best_axis_1e-16_ohm_m2": 12.7, "resistivity_times_mean_free_path_along_worst_axis_1e-16_ohm_m2": 36.7}, "structure": {"cell": {"a": 3.948, "c": 9.78}, "sites": [["Ca", "2a", 0, 0, 0], ["Ru", "2c", 0, 0.5, 0.25], ["Rh", "2d", 0, 0.5, 0.75], ["B", "4e", 0, 0, 0.3184]], "relaxed_in": "r²SCAN", "starting_structure": "a calculated one from the Alexandria database"}, "ground_state": {"method": "r²SCAN", "program": "dft", "energy_above_hull_meV_per_atom": 42, "magnetic_order": "none"}, "notes_on_the_results": {"notes": ["The plasma frequency is 4.63 eV in the ab plane and 2.79 along c, with a root mean square of 4.11. On their own k-mesh, these sums have 0.33 states per eV and atom at the Fermi level.", "The resistivity times λ is 12.7 × 10⁻¹⁶ Ω m² in the ab plane and 36.7 along c, with a harmonic mean of 16.3.", "The remaining notes are on the crystal's structure and ground state.", "The crystal lies 42 meV per atom above another structure of this formula, one from our own calculations in space group C2/c."]}, "run_times": {"this_property": ["r²SCAN single point with band energies, 4 runs (5 atoms, 576 k-points): from 11 s (bands at 100 k-points) to 22 s (bands at 320 k-points) on 4 vCPUs (AMD EPYC), summing to 71 s.", "r²SCAN single point with band energies (5 atoms, 576 k-points, bands at 625 k-points): 8 s on 16 vCPUs (AMD EPYC).", "BoltzTraP2, band interpolation and Boltzmann transport, 3 runs (5 atoms, 2 bands): from 4 s (100 irreducible k-points) to 6 s (625 irreducible k-points) on 4 vCPUs (Intel Xeon), summing to 14 s.", "Together these used 7.8 vCPU-minutes."]}}